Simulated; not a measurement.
{"material": "amorphous Zr₀.₉Ba₀.₁O₁.₃₈N₀.₃₅ on GaN", "family": "amorphous insulators on GaN and silicon carbide", "design": {"channel": "GaN", "host": "Zr", "guest": "Ba", "share": 0.1, "nitrogen": 0.2}, "what": "one periodic stack of amorphous Zr₀.₉Ba₀.₁O₁.₃₈N₀.₃₅ and GaN(0001), with two interfaces", "formula": "Ba4Ga120Zr36H18N136O61", "method": "Quenched from the melt with the learned potential PET-MAD, and partly relaxed in r²SCAN with the channel's inner planes held. The barriers use this stack's line-up, HSE06 edges for the channel, and dielectric-dependent PBE0 edges for the vibrating glass. The channel is two mirrored halves, whose backs are capped with hydrogen and face each other across a gap.", "check_against_measurements": {"summary": "Barriers for holes were compared with 18 photoemission values from three groups, mostly of simple oxides on GaN. A change of insulator within one group's values was 0.63 eV off, against 1.03 eV for predicting no change, but among the metal oxides alone it was hardly better than predicting no change. Barriers for electrons failed the same check (1.6 eV off, no better than no change), and oxynitrides, the interface's own dipole and the other properties are unchecked.", "properties": {"barrier for holes": {"bar": "missed, with an error in a change of 0.63 eV, where 0.5 was allowed and predicting no change gives 1.03", "least_change_taken_as_resolved": "0.65 eV"}}, "failed": {"barrier for electrons": "an error in a change of 1.63 eV, against a bar of 0.50 and 1.60 for predicting no change"}}, "known_limit": "Against 12 measured cases on GaN and SiC, ten of this method's conduction edges were within about 0.8 eV, as often high as low. MgO's was about 3 eV too low, and that of an oxide of Al and Ti 1.5 eV too high. So a change in the barrier for electrons between insulators was no better than predicting none.", "caveats": ["By our own rule, a cell is partly crystallised if its cations' strongest Bragg peak is over half a perfect crystal's. Glassy ones have 0.15 to 0.4 of it, and some lie between.", "The hybrid's gaps of these glasses can miss those of real films by about 2 eV either way. Silica's is 9.9 eV against a measured 8.9 (Afanas'ev and Stesmans, 2000), and MgO's barriers on GaN are 2.3 eV for holes and 0.1 for electrons, against a measured 1.2 and 2.8 (Supardan and colleagues, 2019)."], "against_photoemission": "This very pair wasn't compared. In the check's ZrO₂ on GaN, the insulator's conduction edge over the channel's valence edge is 0.32 eV below one group's measured value, and the barrier for holes is 0.75 eV above one group's measured value. Nitrogen moves the valence edge, and this design may miss by another amount.", "quench_ps": 13.8, "partly_crystallised": false, "strongest_bragg_peak_of_the_cations": 0.322, "barriers_ev": {"electrons": 1.224, "holes": 0.15}, "r2scan_gap_at_one_k_point_ev": 1.683, "largest_force_left_ev_angstrom": 0.165, "structure_from_learned_potential": {"lattice_angstrom": [[9.567, 5.524, 0.0], [-9.567, 5.524, 0.0], [0.0, 0.0, 47.166]], "sites_fractional": [["Ga", 0.0001, 0.4971, 0.5926], ["Ga", 0.1619, 0.8281, 0.5945], ["Ga", 0.9952, 0.9961, 0.5972], ["Ga", 0.1667, 0.3292, 0.5948], ["Ga", 0.3306, 0.6601, 0.5928], ["Ga", 0.3339, 0.1653, 0.5959], ["Ga", 0.4999, 0.4984, 0.5946], ["Ga", 0.6654, 0.8301, 0.594], ["Ga", 0.492, 0.9905, 0.5921], ["Ga", 0.6652, 0.3318, 0.5917], ["Ga", 0.831, 0.6609, 0.5942], ["Ga", 0.8307, 0.1598, 0.595], ["N", 0.1663, 0.6644, 0.5802], ["N", 0.328, 0.9973, 0.5813], ["N", 0.1642, 0.1612, 0.5826], ["N", 0.3318, 0.4944, 0.581], ["N", 0.4974, 0.8271, 0.5804], ["N", 0.4967, 0.3311, 0.5808], ["N", 0.6651, 0.6629, 0.5812], ["N", 0.8332, 0.9969, 0.581], ["N", 0.6628, 0.1602, 0.5812], ["N", 0.833, 0.4953, 0.5797], ["N", 0.9971, 0.832, 0.5822], ["N", 0.9991, 0.3275, 0.5814], ["Ga", 0.1668, 0.6668, 0.5391], ["Ga", 0.3322, 0.0001, 0.5397], ["Ga", 0.166, 0.1654, 0.5405], ["Ga", 0.3331, 0.4989, 0.5395], ["Ga", 0.5001, 0.8324, 0.5391], ["Ga", 0.4988, 0.3329, 0.5395], ["Ga", 0.6665, 0.666, 0.5398], ["Ga", 0.8342, 0.9999, 0.5399], ["Ga", 0.6669, 0.1658, 0.5395], ["Ga", 0.8336, 0.4999, 0.5389], ["Ga", 0.9996, 0.8339, 0.5403], ["Ga", 0.0, 0.3322, 0.5398], ["N", 0.0, 0.5, 0.5262], ["N", 0.1667, 0.8333, 0.5262], ["N", 0.0, 0.0, 0.5262], ["N", 0.1667, 0.3333, 0.5262], ["N", 0.3333, 0.6667, 0.5262], ["N", 0.3333, 0.1667, 0.5262], ["N", 0.5, 0.5, 0.5262], ["N", 0.6667, 0.8333, 0.5262], ["N", 0.5, 0.0, 0.5262], ["N", 0.6667, 0.3333, 0.5262], ["N", 0.8333, 0.6667, 0.5262], ["N", 0.8333, 0.1667, 0.5262], ["Ga", 0.0, 0.5, 0.4847], ["Ga", 0.1667, 0.8333, 0.4847], ["Ga", 0.0, 0.0, 0.4847], ["Ga", 0.1667, 0.3333, 0.4847], ["Ga", 0.3333, 0.6667, 0.4847], ["Ga", 0.3333, 0.1667, 0.4847], ["Ga", 0.5, 0.5, 0.4847], ["Ga", 0.6667, 0.8333, 0.4847], ["Ga", 0.5, 0.0, 0.4847], ["Ga", 0.6667, 0.3333, 0.4847], ["Ga", 0.8333, 0.6667, 0.4847], ["Ga", 0.8333, 0.1667, 0.4847], ["N", 0.1667, 0.6667, 0.4712], ["N", 0.3333, 1.0, 0.4712], ["N", 0.1667, 0.1667, 0.4712], ["N", 0.3333, 0.5, 0.4712], ["N", 0.5, 0.8333, 0.4712], ["N", 0.5, 0.3333, 0.4712], ["N", 0.6667, 0.6667, 0.4712], ["N", 0.8333, 1.0, 0.4712], ["N", 0.6667, 0.1667, 0.4712], ["N", 0.8333, 0.5, 0.4712], ["N", 0.0, 0.8333, 0.4712], ["N", 1.0, 0.3333, 0.4712], ["Ga", 0.1667, 0.6667, 0.4297], ["Ga", 0.3333, 1.0, 0.4297], ["Ga", 0.1667, 0.1667, 0.4297], ["Ga", 0.3333, 0.5, 0.4297], ["Ga", 0.5, 0.8333, 0.4297], ["Ga", 0.5, 0.3333, 0.4297], ["Ga", 0.6667, 0.6667, 0.4297], ["Ga", 0.8333, 1.0, 0.4297], ["Ga", 0.6667, 0.1667, 0.4297], ["Ga", 0.8333, 0.5, 0.4297], ["Ga", 0.0, 0.8333, 0.4297], ["Ga", 1.0, 0.3333, 0.4297], ["N", 0.0, 0.5, 0.4161], ["N", 0.1667, 0.8333, 0.4161], ["N", 0.0, 0.0, 0.4161], ["N", 0.1667, 0.3333, 0.4161], ["N", 0.3333, 0.6667, 0.4161], ["N", 0.3333, 0.1667, 0.4161], ["N", 0.5, 0.5, 0.4161], ["N", 0.6667, 0.8333, 0.4161], ["N", 0.5, 0.0, 0.4161], ["N", 0.6667, 0.3333, 0.4161], ["N", 0.8333, 0.6667, 0.4161], ["N", 0.8333, 0.1667, 0.4161], ["Ga", 0.0, 0.5, 0.3746], ["Ga", 0.1667, 0.8333, 0.3746], ["Ga", 0.0, 0.0, 0.3746], ["Ga", 0.1667, 0.3333, 0.3746], ["Ga", 0.3333, 0.6667, 0.3746], ["Ga", 0.3333, 0.1667, 0.3746], ["Ga", 0.5, 0.5, 0.3746], ["Ga", 0.6667, 0.8333, 0.3746], ["Ga", 0.5, 0.0, 0.3746], ["Ga", 0.6667, 0.3333, 0.3746], ["Ga", 0.8333, 0.6667, 0.3746], ["Ga", 0.8333, 0.1667, 0.3746], ["N", 0.1667, 0.6667, 0.361], ["N", 0.3333, 1.0, 0.361], ["N", 0.1667, 0.1667, 0.361], ["N", 0.3333, 0.5, 0.361], ["N", 0.5, 0.8333, 0.361], ["N", 0.5, 0.3333, 0.361], ["N", 0.6667, 0.6667, 0.361], ["N", 0.8333, 1.0, 0.361], ["N", 0.6667, 0.1667, 0.361], ["N", 0.8333, 0.5, 0.361], ["N", 0.0, 0.8333, 0.361], ["N", 1.0, 0.3333, 0.361], ["H", 0.3333, 1.0, 0.3394], ["H", 0.1667, 0.1667, 0.3394], ["H", 0.3333, 0.5, 0.3394], ["H", 0.5, 0.8333, 0.3394], ["H", 0.6667, 0.6667, 0.3394], ["H", 0.6667, 0.1667, 0.3394], ["H", 0.8333, 0.5, 0.3394], ["H", 0.0, 0.8333, 0.3394], ["H", 1.0, 0.3333, 0.3394], ["Ga", 0.0049, 0.506, 0.9989], ["Ga", 0.1712, 0.8436, 0.9996], ["Ga", 0.0041, 0.0198, 0.0017], ["Ga", 0.1537, 0.3227, 0.0017], ["Ga", 0.3322, 0.6687, 0.9973], ["Ga", 0.3333, 0.1699, 0.0004], ["Ga", 0.4997, 0.5031, 0.9992], ["Ga", 0.6662, 0.8338, 0.9981], ["Ga", 0.5056, 0.0019, 0.9998], ["Ga", 0.6716, 0.3363, 0.0083], ["Ga", 0.8349, 0.6746, 0.9956], ["Ga", 0.8594, 0.1715, 0.9995], ["N", 0.1707, 0.6756, 0.0132], ["N", 0.3415, 0.0065, 0.0137], ["N", 0.1751, 0.1715, 0.0172], ["N", 0.3268, 0.4978, 0.0116], ["N", 0.4996, 0.8326, 0.0127], ["N", 0.5027, 0.3363, 0.0135], ["N", 0.667, 0.6689, 0.0124], ["N", 0.8271, 0.9955, 0.0147], ["N", 0.6792, 0.1695, 0.0114], ["N", 0.8363, 0.5081, 0.013], ["N", 0.0019, 0.8437, 0.0113], ["N", 0.0013, 0.3434, 0.0159], ["Ga", 0.1681, 0.668, 0.0544], ["Ga", 0.3339, 0.0004, 0.0549], ["Ga", 0.1675, 0.167, 0.0569], ["Ga", 0.3319, 0.5001, 0.0541], ["Ga", 0.4998, 0.8322, 0.0543], ["Ga", 0.4978, 0.3337, 0.0557], ["Ga", 0.6676, 0.6676, 0.054], ["Ga", 0.8318, 0.9985, 0.0555], ["Ga", 0.6685, 0.1646, 0.0552], ["Ga", 0.837, 0.5042, 0.0552], ["Ga", 0.0002, 0.8346, 0.0539], ["Ga", 0.0, 0.3348, 0.056], ["N", 0.0, 0.5, 0.0686], ["N", 0.1667, 0.8333, 0.0686], ["N", 0.0, 0.0, 0.0686], ["N", 0.1667, 0.3333, 0.0686], ["N", 0.3333, 0.6667, 0.0686], ["N", 0.3333, 0.1667, 0.0686], ["N", 0.5, 0.5, 0.0686], ["N", 0.6667, 0.8333, 0.0686], ["N", 0.5, 0.0, 0.0686], ["N", 0.6667, 0.3333, 0.0686], ["N", 0.8333, 0.6667, 0.0686], ["N", 0.8333, 0.1667, 0.0686], ["Ga", 0.0, 0.5, 0.1101], ["Ga", 0.1667, 0.8333, 0.1101], ["Ga", 0.0, 0.0, 0.1101], ["Ga", 0.1667, 0.3333, 0.1101], ["Ga", 0.3333, 0.6667, 0.1101], ["Ga", 0.3333, 0.1667, 0.1101], ["Ga", 0.5, 0.5, 0.1101], ["Ga", 0.6667, 0.8333, 0.1101], ["Ga", 0.5, 0.0, 0.1101], ["Ga", 0.6667, 0.3333, 0.1101], ["Ga", 0.8333, 0.6667, 0.1101], ["Ga", 0.8333, 0.1667, 0.1101], ["N", 0.1667, 0.6667, 0.1237], ["N", 0.3333, 1.0, 0.1237], ["N", 0.1667, 0.1667, 0.1237], ["N", 0.3333, 0.5, 0.1237], ["N", 0.5, 0.8333, 0.1237], ["N", 0.5, 0.3333, 0.1237], ["N", 0.6667, 0.6667, 0.1237], ["N", 0.8333, 1.0, 0.1237], ["N", 0.6667, 0.1667, 0.1237], ["N", 0.8333, 0.5, 0.1237], ["N", 0.0, 0.8333, 0.1237], ["N", 1.0, 0.3333, 0.1237], ["Ga", 0.1667, 0.6667, 0.1652], ["Ga", 0.3333, 1.0, 0.1652], ["Ga", 0.1667, 0.1667, 0.1652], ["Ga", 0.3333, 0.5, 0.1652], ["Ga", 0.5, 0.8333, 0.1652], ["Ga", 0.5, 0.3333, 0.1652], ["Ga", 0.6667, 0.6667, 0.1652], ["Ga", 0.8333, 1.0, 0.1652], ["Ga", 0.6667, 0.1667, 0.1652], ["Ga", 0.8333, 0.5, 0.1652], ["Ga", 0.0, 0.8333, 0.1652], ["Ga", 1.0, 0.3333, 0.1652], ["N", 0.0, 0.5, 0.1788], ["N", 0.1667, 0.8333, 0.1788], ["N", 0.0, 0.0, 0.1788], ["N", 0.1667, 0.3333, 0.1788], ["N", 0.3333, 0.6667, 0.1788], ["N", 0.3333, 0.1667, 0.1788], ["N", 0.5, 0.5, 0.1788], ["N", 0.6667, 0.8333, 0.1788], ["N", 0.5, 0.0, 0.1788], ["N", 0.6667, 0.3333, 0.1788], ["N", 0.8333, 0.6667, 0.1788], ["N", 0.8333, 0.1667, 0.1788], ["Ga", 0.0, 0.5, 0.2203], ["Ga", 0.1667, 0.8333, 0.2203], ["Ga", 0.0, 0.0, 0.2203], ["Ga", 0.1667, 0.3333, 0.2203], ["Ga", 0.3333, 0.6667, 0.2203], ["Ga", 0.3333, 0.1667, 0.2203], ["Ga", 0.5, 0.5, 0.2203], ["Ga", 0.6667, 0.8333, 0.2203], ["Ga", 0.5, 0.0, 0.2203], ["Ga", 0.6667, 0.3333, 0.2203], ["Ga", 0.8333, 0.6667, 0.2203], ["Ga", 0.8333, 0.1667, 0.2203], ["N", 0.1667, 0.6667, 0.2338], ["N", 0.3333, 1.0, 0.2338], ["N", 0.1667, 0.1667, 0.2338], ["N", 0.3333, 0.5, 0.2338], ["N", 0.5, 0.8333, 0.2338], ["N", 0.5, 0.3333, 0.2338], ["N", 0.6667, 0.6667, 0.2338], ["N", 0.8333, 1.0, 0.2338], ["N", 0.6667, 0.1667, 0.2338], ["N", 0.8333, 0.5, 0.2338], ["N", 0.0, 0.8333, 0.2338], ["N", 1.0, 0.3333, 0.2338], ["H", 0.3333, 1.0, 0.2555], ["H", 0.1667, 0.1667, 0.2555], ["H", 0.3333, 0.5, 0.2555], ["H", 0.5, 0.8333, 0.2555], ["H", 0.6667, 0.6667, 0.2555], ["H", 0.6667, 0.1667, 0.2555], ["H", 0.8333, 0.5, 0.2555], ["H", 0.0, 0.8333, 0.2555], ["H", 1.0, 0.3333, 0.2555], ["O", 0.6784, 0.841, 0.6323], ["Zr", 0.9554, 0.1998, 0.7255], ["O", 0.1603, 0.8012, 0.6333], ["O", 0.175, 0.3331, 0.6357], ["O", 0.7853, 0.6542, 0.7913], ["N", 0.1808, 0.332, 0.8035], ["O", 0.7167, 0.5128, 0.6845], ["Zr", 0.1393, 0.1707, 0.942], ["N", 0.1908, 0.0585, 0.6962], ["Zr", 0.1868, 0.5765, 0.716], ["N", 0.874, 0.3859, 0.681], ["N", 0.0122, 0.1729, 0.9738], ["Zr", 0.4631, 0.2685, 0.8829], ["O", 0.1597, 0.4363, 0.6839], ["N", 0.0192, 0.5125, 0.9602], ["N", 0.3475, 0.1326, 0.8051], ["O", 0.1805, 0.816, 0.7931], ["Zr", 0.3699, 0.0476, 0.9387], ["O", 0.2106, 0.7144, 0.8582], ["Zr", 0.6809, 0.1537, 0.8806], ["Zr", 0.3389, 0.5014, 0.6609], ["O", 0.5198, 0.4986, 0.8056], ["O", 0.5166, 0.8973, 0.7411], ["Ba", 0.9581, 0.5352, 0.7871], ["O", 0.2945, 0.264, 0.8587], ["Zr", 0.9791, 0.2383, 0.8223], ["Zr", 0.1539, 0.6784, 0.94], ["O", 0.4892, 0.4905, 0.6347], ["Zr", 0.4257, 0.4978, 0.923], ["O", 0.8022, 0.5304, 0.7398], ["N", 0.566, 0.215, 0.6849], ["Zr", 0.3391, 0.9042, 0.7674], ["O", 0.9681, 0.1525, 0.684], ["O", 0.3537, 0.0416, 0.7386], ["O", 0.3847, 0.3578, 0.7608], ["O", 0.5202, 0.0129, 0.7909], ["O", 0.3457, 0.9185, 0.6894], ["O", 0.6378, 0.0053, 0.6815], ["O", 0.5665, 0.3484, 0.8441], ["O", 0.7264, 0.1805, 0.7318], ["Zr", 0.7925, 0.9562, 0.6624], ["Zr", 0.5411, 0.3703, 0.6617], ["Zr", 0.308, 0.7965, 0.6551], ["O", 0.3431, 0.692, 0.957], ["O", 0.9634, 0.7603, 0.6845], ["O", 0.228, 0.3321, 0.916], ["Zr", 0.1142, 0.097, 0.8764], ["N", 0.4671, 0.0642, 0.8588], ["Ba", 0.7791, 0.4379, 0.9337], ["O", 0.6667, 0.3556, 0.7919], ["O", 0.8305, 0.6684, 0.9576], ["O", 0.6337, 0.6497, 0.7423], ["O", 0.3355, 0.1775, 0.6356], ["O", 0.0165, 0.4227, 0.8342], ["Zr", 0.7977, 0.695, 0.7121], ["Zr", 0.3354, 0.2272, 0.7225], ["O", 0.3425, 0.8693, 0.9139], ["O", 0.8321, 0.625, 0.6314], ["Zr", 0.3494, 0.3138, 0.817], ["Zr", 0.6373, 0.1428, 0.65], ["O", 0.7221, 0.1505, 0.8377], ["Zr", 0.7413, 0.3638, 0.7142], ["O", 0.4883, 0.5003, 0.9611], ["O", 0.2041, 0.7526, 0.7381], ["O", 0.5601, 0.1909, 0.9114], ["N", 0.302, 0.1598, 0.961], ["O", 0.1447, 0.2217, 0.7363], ["N", 0.0046, 0.9895, 0.7973], ["Ba", 0.7905, 0.7773, 0.9152], ["O", 0.3444, 0.5868, 0.7416], ["Zr", 0.7025, 0.5661, 0.8318], ["O", 0.0093, 0.4925, 0.6318], ["Zr", 0.523, 0.0475, 0.7103], ["O", 0.965, 0.8272, 0.7376], ["N", 0.8197, 0.1545, 0.6356], ["O", 0.3321, 0.6486, 0.6326], ["Zr", 0.7038, 0.0422, 0.7716], ["N", 0.3655, 0.3465, 0.6845], ["O", 0.8691, 0.2109, 0.7856], ["Zr", 0.8556, 0.8567, 0.7742], ["O", 0.1348, 0.6755, 0.6832], ["O", 0.5503, 0.3247, 0.7326], ["O", 0.9759, 0.1274, 0.8555], ["O", 0.6959, 0.7026, 0.8545], ["O", 0.5109, 0.0109, 0.96], ["Zr", 0.5409, 0.7432, 0.7207], ["N", 0.0539, 0.4086, 0.7408], ["Zr", 0.522, 0.8535, 0.9326], ["Zr", 0.2778, 0.9036, 0.8748], ["O", 0.2858, 0.0882, 0.902], ["O", 0.6952, 0.8829, 0.7918], ["O", 0.6623, 0.8523, 0.9588], ["O", 0.3932, 0.675, 0.6883], ["O", 0.8428, 0.3534, 0.8853], ["Zr", 0.0048, 0.5425, 0.8661], ["N", 0.5532, 0.451, 0.9023], ["O", 0.0148, 0.0251, 0.9143], ["O", 0.4941, 0.6936, 0.9077], ["O", 0.4712, 0.9728, 0.6321], ["N", 0.122, 0.9389, 0.8572], ["Zr", 0.9852, 0.3264, 0.6568], ["O", 0.8911, 0.5868, 0.8413], ["O", 0.1963, 0.8609, 0.96], ["N", 0.7086, 0.8, 0.6941], ["O", 0.9941, 0.0102, 0.6377], ["O", 0.8359, 0.0092, 0.7446], ["Ba", 0.5715, 0.8296, 0.8458], ["Zr", 0.151, 0.961, 0.8144], ["Zr", 0.6084, 0.4672, 0.7671], ["O", 0.0323, 0.6407, 0.9048], ["Zr", 0.1381, 0.8629, 0.7091], ["O", 0.64, 0.3128, 0.6308], ["Zr", 0.1758, 0.1477, 0.6607], ["Zr", 0.2216, 0.3942, 0.7628], ["O", 0.6561, 0.982, 0.8993], ["Zr", 0.5526, 0.1752, 0.8202], ["Zr", 0.9332, 0.5885, 0.6602]]}, "structure_after_r2scan": {"lattice_angstrom": [[9.567, 5.524, 0.0], [-9.567, 5.524, 0.0], [0.0, 0.0, 47.166]], "sites_fractional": [["Ga", 0.9995, 0.4973, 0.593], ["Ga", 0.1616, 0.828, 0.5949], ["Ga", 0.9951, 0.9959, 0.5974], ["Ga", 0.1666, 0.3295, 0.5951], ["Ga", 0.3307, 0.66, 0.5934], ["Ga", 0.3332, 0.1652, 0.5962], ["Ga", 0.4997, 0.4985, 0.5954], ["Ga", 0.6654, 0.8301, 0.5945], ["Ga", 0.4917, 0.9905, 0.5926], ["Ga", 0.6643, 0.3314, 0.5923], ["Ga", 0.8309, 0.661, 0.5944], ["Ga", 0.8303, 0.1598, 0.5956], ["N", 0.1662, 0.6643, 0.5804], ["N", 0.3278, 0.9973, 0.5814], ["N", 0.164, 0.1617, 0.5826], ["N", 0.332, 0.4946, 0.5811], ["N", 0.4973, 0.8272, 0.5806], ["N", 0.4965, 0.3314, 0.581], ["N", 0.6648, 0.6628, 0.5813], ["N", 0.8331, 0.9968, 0.5811], ["N", 0.6622, 0.1602, 0.5812], ["N", 0.8324, 0.4949, 0.5799], ["N", 0.9972, 0.8319, 0.5821], ["N", 0.999, 0.328, 0.5816], ["Ga", 0.1668, 0.6668, 0.5394], ["Ga", 0.3321, 0.0, 0.5399], ["Ga", 0.1659, 0.1655, 0.5407], ["Ga", 0.3333, 0.499, 0.5398], ["Ga", 0.5001, 0.8324, 0.5394], ["Ga", 0.4988, 0.3331, 0.5398], ["Ga", 0.6663, 0.666, 0.54], ["Ga", 0.8341, 0.9999, 0.5401], ["Ga", 0.6667, 0.1658, 0.5397], ["Ga", 0.8335, 0.4998, 0.5392], ["Ga", 0.9997, 0.834, 0.5405], ["Ga", 1.0, 0.3323, 0.5401], ["N", 0.0, 0.5, 0.5262], ["N", 0.1667, 0.8333, 0.5262], ["N", 0.0, 0.0, 0.5262], ["N", 0.1667, 0.3333, 0.5262], ["N", 0.3333, 0.6667, 0.5262], ["N", 0.3333, 0.1667, 0.5262], ["N", 0.5, 0.5, 0.5262], ["N", 0.6667, 0.8333, 0.5262], ["N", 0.5, 0.0, 0.5262], ["N", 0.6667, 0.3333, 0.5262], ["N", 0.8333, 0.6667, 0.5262], ["N", 0.8333, 0.1667, 0.5262], ["Ga", 0.0, 0.5, 0.4847], ["Ga", 0.1667, 0.8333, 0.4847], ["Ga", 0.0, 0.0, 0.4847], ["Ga", 0.1667, 0.3333, 0.4847], ["Ga", 0.3333, 0.6667, 0.4847], ["Ga", 0.3333, 0.1667, 0.4847], ["Ga", 0.5, 0.5, 0.4847], ["Ga", 0.6667, 0.8333, 0.4847], ["Ga", 0.5, 0.0, 0.4847], ["Ga", 0.6667, 0.3333, 0.4847], ["Ga", 0.8333, 0.6667, 0.4847], ["Ga", 0.8333, 0.1667, 0.4847], ["N", 0.1667, 0.6667, 0.4712], ["N", 0.3333, 1.0, 0.4712], ["N", 0.1667, 0.1667, 0.4712], ["N", 0.3333, 0.5, 0.4712], ["N", 0.5, 0.8333, 0.4712], ["N", 0.5, 0.3333, 0.4712], ["N", 0.6667, 0.6667, 0.4712], ["N", 0.8333, 1.0, 0.4712], ["N", 0.6667, 0.1667, 0.4712], ["N", 0.8333, 0.5, 0.4712], ["N", 0.0, 0.8333, 0.4712], ["N", 1.0, 0.3333, 0.4712], ["Ga", 0.1667, 0.6667, 0.4297], ["Ga", 0.3333, 1.0, 0.4297], ["Ga", 0.1667, 0.1667, 0.4297], ["Ga", 0.3333, 0.5, 0.4297], ["Ga", 0.5, 0.8333, 0.4297], ["Ga", 0.5, 0.3333, 0.4297], ["Ga", 0.6667, 0.6667, 0.4297], ["Ga", 0.8333, 1.0, 0.4297], ["Ga", 0.6667, 0.1667, 0.4297], ["Ga", 0.8333, 0.5, 0.4297], ["Ga", 0.0, 0.8333, 0.4297], ["Ga", 1.0, 0.3333, 0.4297], ["N", 0.0, 0.5, 0.4161], ["N", 0.1667, 0.8333, 0.4161], ["N", 0.0, 0.0, 0.4161], ["N", 0.1667, 0.3333, 0.4161], ["N", 0.3333, 0.6667, 0.4161], ["N", 0.3333, 0.1667, 0.4161], ["N", 0.5, 0.5, 0.4161], ["N", 0.6667, 0.8333, 0.4161], ["N", 0.5, 0.0, 0.4161], ["N", 0.6667, 0.3333, 0.4161], ["N", 0.8333, 0.6667, 0.4161], ["N", 0.8333, 0.1667, 0.4161], ["Ga", 0.0, 0.5, 0.3746], ["Ga", 0.1667, 0.8333, 0.3746], ["Ga", 0.0, 0.0, 0.3746], ["Ga", 0.1667, 0.3333, 0.3746], ["Ga", 0.3333, 0.6667, 0.3746], ["Ga", 0.3333, 0.1667, 0.3746], ["Ga", 0.5, 0.5, 0.3746], ["Ga", 0.6667, 0.8333, 0.3746], ["Ga", 0.5, 0.0, 0.3746], ["Ga", 0.6667, 0.3333, 0.3746], ["Ga", 0.8333, 0.6667, 0.3746], ["Ga", 0.8333, 0.1667, 0.3746], ["N", 0.1667, 0.6667, 0.361], ["N", 0.3333, 1.0, 0.361], ["N", 0.1667, 0.1667, 0.361], ["N", 0.3333, 0.5, 0.361], ["N", 0.5, 0.8333, 0.361], ["N", 0.5, 0.3333, 0.361], ["N", 0.6667, 0.6667, 0.361], ["N", 0.8333, 1.0, 0.361], ["N", 0.6667, 0.1667, 0.361], ["N", 0.8333, 0.5, 0.361], ["N", 0.0, 0.8333, 0.361], ["N", 1.0, 0.3333, 0.361], ["H", 0.3333, 1.0, 0.3394], ["H", 0.1667, 0.1667, 0.3394], ["H", 0.3333, 0.5, 0.3394], ["H", 0.5, 0.8333, 0.3394], ["H", 0.6667, 0.6667, 0.3394], ["H", 0.6667, 0.1667, 0.3394], ["H", 0.8333, 0.5, 0.3394], ["H", 0.0, 0.8333, 0.3394], ["H", 1.0, 0.3333, 0.3394], ["Ga", 0.0051, 0.5062, 0.999], ["Ga", 0.171, 0.8436, 0.9997], ["Ga", 0.0047, 0.02, 0.0014], ["Ga", 0.1543, 0.3236, 0.0018], ["Ga", 0.3327, 0.6695, 0.9977], ["Ga", 0.3324, 0.1694, 0.0003], ["Ga", 0.4993, 0.5032, 0.9989], ["Ga", 0.6667, 0.8348, 0.9985], ["Ga", 0.5051, 0.0022, 1.0], ["Ga", 0.6718, 0.3374, 0.0082], ["Ga", 0.8343, 0.6753, 0.9955], ["Ga", 0.8593, 0.172, 0.9993], ["N", 0.1712, 0.6762, 0.0134], ["N", 0.3411, 0.0066, 0.0138], ["N", 0.1749, 0.1718, 0.0172], ["N", 0.3276, 0.4987, 0.0117], ["N", 0.5002, 0.8337, 0.013], ["N", 0.5025, 0.3365, 0.0135], ["N", 0.6664, 0.6688, 0.0125], ["N", 0.8287, 0.9969, 0.0148], ["N", 0.6791, 0.1702, 0.0115], ["N", 0.8366, 0.5091, 0.0131], ["N", 0.0019, 0.844, 0.0114], ["N", 0.0014, 0.3431, 0.016], ["Ga", 0.1682, 0.6682, 0.0544], ["Ga", 0.3337, 0.0004, 0.0548], ["Ga", 0.1675, 0.167, 0.0568], ["Ga", 0.3319, 0.5001, 0.054], ["Ga", 0.4998, 0.8323, 0.0543], ["Ga", 0.4977, 0.3337, 0.0555], ["Ga", 0.6674, 0.6675, 0.0539], ["Ga", 0.832, 0.9987, 0.0554], ["Ga", 0.6687, 0.1647, 0.055], ["Ga", 0.837, 0.5045, 0.055], ["Ga", 0.0001, 0.8348, 0.0537], ["Ga", 0.0001, 0.3348, 0.056], ["N", 0.0, 0.5, 0.0686], ["N", 0.1667, 0.8333, 0.0686], ["N", 0.0, 0.0, 0.0686], ["N", 0.1667, 0.3333, 0.0686], ["N", 0.3333, 0.6667, 0.0686], ["N", 0.3333, 0.1667, 0.0686], ["N", 0.5, 0.5, 0.0686], ["N", 0.6667, 0.8333, 0.0686], ["N", 0.5, 0.0, 0.0686], ["N", 0.6667, 0.3333, 0.0686], ["N", 0.8333, 0.6667, 0.0686], ["N", 0.8333, 0.1667, 0.0686], ["Ga", 0.0, 0.5, 0.1101], ["Ga", 0.1667, 0.8333, 0.1101], ["Ga", 0.0, 0.0, 0.1101], ["Ga", 0.1667, 0.3333, 0.1101], ["Ga", 0.3333, 0.6667, 0.1101], ["Ga", 0.3333, 0.1667, 0.1101], ["Ga", 0.5, 0.5, 0.1101], ["Ga", 0.6667, 0.8333, 0.1101], ["Ga", 0.5, 0.0, 0.1101], ["Ga", 0.6667, 0.3333, 0.1101], ["Ga", 0.8333, 0.6667, 0.1101], ["Ga", 0.8333, 0.1667, 0.1101], ["N", 0.1667, 0.6667, 0.1237], ["N", 0.3333, 1.0, 0.1237], ["N", 0.1667, 0.1667, 0.1237], ["N", 0.3333, 0.5, 0.1237], ["N", 0.5, 0.8333, 0.1237], ["N", 0.5, 0.3333, 0.1237], ["N", 0.6667, 0.6667, 0.1237], ["N", 0.8333, 1.0, 0.1237], ["N", 0.6667, 0.1667, 0.1237], ["N", 0.8333, 0.5, 0.1237], ["N", 0.0, 0.8333, 0.1237], ["N", 1.0, 0.3333, 0.1237], ["Ga", 0.1667, 0.6667, 0.1652], ["Ga", 0.3333, 1.0, 0.1652], ["Ga", 0.1667, 0.1667, 0.1652], ["Ga", 0.3333, 0.5, 0.1652], ["Ga", 0.5, 0.8333, 0.1652], ["Ga", 0.5, 0.3333, 0.1652], ["Ga", 0.6667, 0.6667, 0.1652], ["Ga", 0.8333, 1.0, 0.1652], ["Ga", 0.6667, 0.1667, 0.1652], ["Ga", 0.8333, 0.5, 0.1652], ["Ga", 0.0, 0.8333, 0.1652], ["Ga", 1.0, 0.3333, 0.1652], ["N", 0.0, 0.5, 0.1788], ["N", 0.1667, 0.8333, 0.1788], ["N", 0.0, 0.0, 0.1788], ["N", 0.1667, 0.3333, 0.1788], ["N", 0.3333, 0.6667, 0.1788], ["N", 0.3333, 0.1667, 0.1788], ["N", 0.5, 0.5, 0.1788], ["N", 0.6667, 0.8333, 0.1788], ["N", 0.5, 0.0, 0.1788], ["N", 0.6667, 0.3333, 0.1788], ["N", 0.8333, 0.6667, 0.1788], ["N", 0.8333, 0.1667, 0.1788], ["Ga", 0.0, 0.5, 0.2203], ["Ga", 0.1667, 0.8333, 0.2203], ["Ga", 0.0, 0.0, 0.2203], ["Ga", 0.1667, 0.3333, 0.2203], ["Ga", 0.3333, 0.6667, 0.2203], ["Ga", 0.3333, 0.1667, 0.2203], ["Ga", 0.5, 0.5, 0.2203], ["Ga", 0.6667, 0.8333, 0.2203], ["Ga", 0.5, 0.0, 0.2203], ["Ga", 0.6667, 0.3333, 0.2203], ["Ga", 0.8333, 0.6667, 0.2203], ["Ga", 0.8333, 0.1667, 0.2203], ["N", 0.1667, 0.6667, 0.2338], ["N", 0.3333, 1.0, 0.2338], ["N", 0.1667, 0.1667, 0.2338], ["N", 0.3333, 0.5, 0.2338], ["N", 0.5, 0.8333, 0.2338], ["N", 0.5, 0.3333, 0.2338], ["N", 0.6667, 0.6667, 0.2338], ["N", 0.8333, 1.0, 0.2338], ["N", 0.6667, 0.1667, 0.2338], ["N", 0.8333, 0.5, 0.2338], ["N", 0.0, 0.8333, 0.2338], ["N", 1.0, 0.3333, 0.2338], ["H", 0.3333, 1.0, 0.2555], ["H", 0.1667, 0.1667, 0.2555], ["H", 0.3333, 0.5, 0.2555], ["H", 0.5, 0.8333, 0.2555], ["H", 0.6667, 0.6667, 0.2555], ["H", 0.6667, 0.1667, 0.2555], ["H", 0.8333, 0.5, 0.2555], ["H", 0.0, 0.8333, 0.2555], ["H", 1.0, 0.3333, 0.2555], ["O", 0.6772, 0.8391, 0.6327], ["Zr", 0.9596, 0.21, 0.7238], ["O", 0.1609, 0.8029, 0.6336], ["O", 0.1726, 0.3342, 0.6358], ["O", 0.7778, 0.6466, 0.7925], ["N", 0.1741, 0.3191, 0.8026], ["O", 0.7193, 0.5122, 0.6839], ["Zr", 0.1409, 0.1745, 0.9418], ["N", 0.1922, 0.0578, 0.6961], ["Zr", 0.1917, 0.5866, 0.7171], ["N", 0.8789, 0.3871, 0.6825], ["N", 0.013, 0.1751, 0.9737], ["Zr", 0.4704, 0.266, 0.8816], ["O", 0.1574, 0.4354, 0.6851], ["N", 0.0175, 0.5118, 0.9603], ["N", 0.3265, 0.0826, 0.8022], ["O", 0.1673, 0.7941, 0.7945], ["Zr", 0.3703, 0.0471, 0.9385], ["O", 0.2141, 0.7106, 0.8586], ["Zr", 0.687, 0.1528, 0.8824], ["Zr", 0.3352, 0.4993, 0.6616], ["O", 0.5115, 0.4748, 0.8089], ["O", 0.5356, 0.903, 0.7397], ["Ba", 0.9532, 0.5235, 0.7859], ["O", 0.3052, 0.2492, 0.8547], ["Zr", 0.9762, 0.2322, 0.8229], ["Zr", 0.1539, 0.6771, 0.9403], ["O", 0.4877, 0.4898, 0.6351], ["Zr", 0.4296, 0.4956, 0.9219], ["O", 0.8013, 0.5273, 0.7405], ["N", 0.5645, 0.2134, 0.6855], ["Zr", 0.3353, 0.9352, 0.7736], ["O", 0.9704, 0.1516, 0.6831], ["O", 0.3665, 0.0544, 0.7381], ["O", 0.3767, 0.3372, 0.7648], ["O", 0.5242, 0.0028, 0.7924], ["O", 0.3462, 0.9184, 0.6893], ["O", 0.6399, 0.0055, 0.6812], ["O", 0.6018, 0.3403, 0.847], ["O", 0.7281, 0.1851, 0.7321], ["Zr", 0.7923, 0.9538, 0.6627], ["Zr", 0.5378, 0.367, 0.6619], ["Zr", 0.3081, 0.7963, 0.6552], ["O", 0.3426, 0.6927, 0.9578], ["O", 0.9629, 0.7588, 0.6851], ["O", 0.2331, 0.3288, 0.9138], ["Zr", 0.123, 0.0994, 0.8765], ["N", 0.4701, 0.0574, 0.8594], ["Ba", 0.781, 0.4428, 0.9327], ["O", 0.649, 0.3379, 0.7908], ["O", 0.8287, 0.672, 0.9575], ["O", 0.6385, 0.6541, 0.7437], ["O", 0.3344, 0.177, 0.6356], ["O", 0.0198, 0.4182, 0.8347], ["Zr", 0.7981, 0.6908, 0.7126], ["Zr", 0.3341, 0.225, 0.7224], ["O", 0.3431, 0.8666, 0.9147], ["O", 0.8326, 0.6272, 0.6316], ["Zr", 0.3336, 0.2841, 0.8113], ["Zr", 0.6379, 0.1414, 0.6507], ["O", 0.7248, 0.14, 0.8396], ["Zr", 0.7361, 0.3618, 0.7138], ["O", 0.4823, 0.4939, 0.9609], ["O", 0.206, 0.7614, 0.7385], ["O", 0.5648, 0.1908, 0.9119], ["N", 0.2997, 0.1569, 0.961], ["O", 0.1494, 0.2307, 0.7346], ["N", 0.9963, 0.9767, 0.7997], ["Ba", 0.7939, 0.7838, 0.9135], ["O", 0.3483, 0.5854, 0.7422], ["Zr", 0.7009, 0.559, 0.8332], ["O", 0.0068, 0.4926, 0.6321], ["Zr", 0.5199, 0.0411, 0.7109], ["O", 0.964, 0.8257, 0.738], ["N", 0.8204, 0.1556, 0.6358], ["O", 0.3307, 0.648, 0.6328], ["Zr", 0.7073, 0.0422, 0.7697], ["N", 0.3607, 0.3435, 0.6839], ["O", 0.8543, 0.2108, 0.7886], ["Zr", 0.8537, 0.8523, 0.774], ["O", 0.1349, 0.6762, 0.6833], ["O", 0.5486, 0.3477, 0.7302], ["O", 0.9814, 0.1283, 0.8569], ["O", 0.6977, 0.7008, 0.8549], ["O", 0.5109, 0.0124, 0.9605], ["Zr", 0.5424, 0.741, 0.721], ["N", 0.0592, 0.4144, 0.7423], ["Zr", 0.5229, 0.8524, 0.9333], ["Zr", 0.2795, 0.8978, 0.8752], ["O", 0.293, 0.0895, 0.9019], ["O", 0.6961, 0.8812, 0.7904], ["O", 0.6627, 0.8535, 0.9596], ["O", 0.3905, 0.6746, 0.6889], ["O", 0.8505, 0.3503, 0.8863], ["Zr", 0.0078, 0.5396, 0.8659], ["N", 0.5556, 0.4488, 0.9012], ["O", 0.0215, 0.0283, 0.9146], ["O", 0.4983, 0.6933, 0.9086], ["O", 0.472, 0.9724, 0.6323], ["N", 0.1173, 0.9285, 0.8603], ["Zr", 0.9859, 0.328, 0.6569], ["O", 0.8959, 0.5889, 0.8415], ["O", 0.1951, 0.8589, 0.9604], ["N", 0.7117, 0.7995, 0.6947], ["O", 0.9936, 0.009, 0.6375], ["O", 0.8554, 0.0269, 0.7453], ["Ba", 0.5761, 0.8302, 0.8433], ["Zr", 0.124, 0.9229, 0.8171], ["Zr", 0.6058, 0.4645, 0.7678], ["O", 0.0361, 0.6381, 0.9048], ["Zr", 0.1391, 0.8606, 0.7093], ["O", 0.6396, 0.3116, 0.6313], ["Zr", 0.1741, 0.1469, 0.661], ["Zr", 0.2212, 0.395, 0.7622], ["O", 0.6621, 0.9815, 0.9011], ["Zr", 0.5659, 0.1654, 0.8217], ["Zr", 0.9307, 0.5885, 0.6606]]}, "definitions": "The barrier for holes is the channel's valence edge less the insulator's, and that for electrons is the insulator's conduction edge less the channel's. By our own rule, the glass's valence edge passes over one filled level for every 20 anions, which in oxides usually puts it 0.2 to 0.7 eV under the highest, and with nitrogen can put it further. Its conduction edge passes over up to as many empty levels that are spread over fewer than ten atoms.", "run_times": ["r²SCAN and HSE06 on the channel's crystal (4 atoms): 11 s on 16 vCPUs (Intel Xeon).", "melt, quench and vibrations of the glass with PET-MAD, 6 runs (101 atoms): 837 to 1,061 s each on 4 vCPUs (Intel Xeon).", "r²SCAN relaxation of the glass in the DFT code, 6 runs (101 atoms): 214 to 710 s each on 16 vCPUs (Intel Xeon).", "levels of the glass in the DFT code, once with HSE06 and twice with dielectric-dependent PBE0, 6 runs (101 atoms): 365 to 1,141 s each on 16 vCPUs (Intel Xeon).", "melt and quench of the insulator on the channel with PET-MAD, 10 runs (285 atoms): 1,297 to 2,014 s each on 16 vCPUs (AMD EPYC).", "r²SCAN relaxation of the stack in the DFT code, 10 runs (375 atoms): 410 to 1,495 s each on 16 vCPUs (Intel Xeon)."]}